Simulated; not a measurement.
{"formula": "TlCuAsSe3", "space_group": "P2_1/m", "property": "optical response and colour of a metal", "method": {"name": "r²SCAN+rVV10", "program": "dft", "known_error": "In our tests on 21 metals, its reflectance near 633 nm missed the measured one by 4 percentage points in the median, but by 19 to 28 in copper, TiN and AuAl₂, and in an earlier test by 38 in VN."}, "notes": ["The spectrum is that of independent particles, without local fields or spin–orbit coupling. The free electrons' damping isn't calculated, but taken as 0.1 eV. The transitions between bands are smeared by 0.1 eV, and their lifetimes, which would smooth peaks and dips, are left out.", "A reflectance is a flat surface's at normal incidence, and the colour is that of its mirror reflection in daylight. They and ε are means over polarisations. The film is free-standing and has that mean ε, and the sunlight is AM1.5G. The sphere is far smaller than the wavelength, and a value for a range is a mean over photon energy.", "The lowest plasmon is taken as the first energy at which ε₁ rises through zero with an ε₂ under 2, or under 5 if that zero is sharp. The strongest peak of energy loss can lie far higher. Over 8 eV ε₁ often grazes zero, so the plasmon can be many eV wide, and another zero could have counted. Its energy hasn't been tested against measurement."], "values": {"unscreened_plasma_energy_of_free_electrons_eV": 2.07, "least_unscreened_plasma_energy_over_polarisations_eV": 1.01, "polarisation_of_plasmon_and_onset": "in the direction in which the crystal conducts best", "lowest_plasmon_eV": 15.65, "interband_onset_eV": null, "reflectance_percent": {"450 nm": 50, "550 nm": 46, "633 nm": 43, "650 nm": 42}, "permittivity_at_633_nm": {"ε1": 19, "ε2": 11}, "interband_ε2": {"0.5 eV": 26, "0.75 eV": 18, "1 eV": 12, "1.25 eV": 5.4, "1.5 eV": 3.5, "2 eV": 12, "3 eV": 18, "5 eV": 7.1}, "colour_CIELAB": {"L*": 73, "a*": -2, "b*": -4, "C*": 5}, "sunlight_absorbed_by_an_opaque_piece_percent": 58, "daylight_through_a_10_nm_film_percent": 24, "width_of_hyperbolic_range_eV": 0.0, "absorption_of_a_small_sphere_in_water_um2_per_um3": {"400 to 700 nm": 8.0, "700 to 1350 nm": 5.1}, "mean_interband_ε2_from_800_to_2500_nm": 12}, "structure": {"cell": {"a": 8.771, "b": 3.825, "c": 9.039, "beta": 108.45}, "sites": [["Tl", "2e", 0.1967, 0.25, 0.2393], ["Cu", "2e", 0.0719, 0.25, 0.5808], ["As", "2e", 0.6667, 0.25, 0.131], ["Se", "2e", 0.1219, 0.25, 0.8646], ["Se", "2e", 0.5394, 0.25, 0.8385], ["Se", "2e", 0.7793, 0.25, 0.4609]], "relaxed_in": "r²SCAN+rVV10", "starting_structure": "a calculated one from the Alexandria database"}, "ground_state": {"method": "r²SCAN+rVV10", "program": "dft", "energy_above_hull_meV_per_atom": 49, "magnetic_order": "none"}, "notes_on_the_results": {"notes": ["The free electrons' plasma energy is 2.07 eV (2.6 along b, 2.3 at 45° from c and 1.0 at 27° from a). The plasmon is given for light polarised in the direction in which the crystal conducts best. That polarisation's ε₁ first rises through zero at 0.65 eV, but with an ε₂ of 22 that is too damped to count as a plasmon. The lowest zero that is sharp, or has little loss, is the plasmon at 15.65 eV.", "Up to 8 eV, the mean ε₂ of the transitions between bands has a local peak of 23 at 2.6 eV. For light polarised in the direction in which the crystal conducts best, the ε₂ of the transitions between bands is already over 1 at 0.3 eV, the lowest energy that is looked at, so no onset is given. A clear window, in which it stays under 1 just above the plasmon, is looked for only where the plasmon lies under 5 eV.", "At 633 nm, by axis, ε is 13 + 7.2i perpendicular to the ab plane, 20 + 14i along b and 25 + 11i along a. Depending on the polarisation, the reflectance runs from 36 to 47%, a contrast of 11 points.", "Between 0.5 and 5 eV, a small sphere of it in water absorbs with its most prominent peak at 1.12 eV, where its cross-section for each volume is 10 μm² per μm³ and ε is −1.8 + 5.4i for the polarisation that absorbs most. By 5 eV that cross-section has risen further, to 80. The sphere's plasmon needs ε₁ near −3.5 and a small ε₂.", "From 2.99 eV to 4.78 eV, ε₁ is negative for one polarisation and positive for another, and that is the widest of several such stretches. But to count as hyperbolic it has to be larger in size than ε₂ in both, and no such range is 0.05 eV wide. Within that stretch it comes nearest at 3.56 eV, where ε is −5.4 + 15i along b and 5.1 + 14i nearly perpendicular to the ab plane."]}, "run_times": {"this_property": ["r²SCAN+rVV10 single point with independent-particle optics (12 atoms, 216 k-points, 108-point k-mesh for the optics, 177 bands, k·p interpolation between the k-points): 2.0 min on 16 vCPUs (Intel Xeon)."]}}